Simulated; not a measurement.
{"formula": "Ba2CaPd4Sn3", "space_group": "P-4m2", "property": "Mössbauer parameters", "of": {"nucleus": "119Sn"}, "method": {"name": "r²SCAN", "program": "dft", "known_error": "In our tests its isomer shifts missed 27 measured ones by 0.12 mm/s on average, and its splittings were typically a quarter off, and too large for tin(II)."}, "notes": ["The parameters are for atoms at rest. Velocities are for the γ ray of 23.87 keV. The splitting has the sign of eQVzz, for the excited level's tabulated quadrupole moment Q of −132 mb (Stone, IAEA, INDC(NDS)-0833, 2021). A site's number counts its element's sites in the structure's order.", "The isomer shift is against CaSnO₃ or SnO₂, from the density at the nucleus by a straight line that is fitted to the measured shifts of 27 sites. How well it ranks similar crystals hasn't been tested.", "Spin–orbit coupling is left out, which can move the gradients at and beside Sn. In our tests it moved some heavy elements' by next to nothing, and Bi's in Bi₂Se₃ by over half."], "values": {"sites": {"Sn1": {"isomer_shift_mm_per_s": 1.8, "quadrupole_splitting_mm_per_s": -0.14, "Vzz_1e21_V_per_m2": 1.74, "asymmetry": 0, "Vzz_axis": "along c"}, "Sn2": {"isomer_shift_mm_per_s": 1.87, "quadrupole_splitting_mm_per_s": 0.1, "Vzz_1e21_V_per_m2": -1.16, "asymmetry": 0.22, "Vzz_axis": "along c (towards a neighbouring Pd)"}}, "mean_isomer_shift_mm_per_s": 1.85}, "structure": {"cell": {"a": 4.75, "c": 11.172}, "sites": [["Ba", "2g", 0, 0.5, 0.2643], ["Ca", "1a", 0, 0, 0], ["Pd", "1c", 0.5, 0.5, 0.5], ["Pd", "1d", 0, 0, 0.5], ["Pd", "2g", 0, 0.5, 0.8581], ["Sn", "1b", 0.5, 0.5, 0], ["Sn", "2g", 0, 0.5, 0.615]], "relaxed_in": "r²SCAN", "starting_structure": "a calculated one from the Alexandria database"}, "ground_state": {"method": "r²SCAN", "program": "dft", "energy_above_hull_meV_per_atom": 40, "magnetic_order": "none"}, "notes_on_the_results": {"notes": ["At Sn1, a coarser mesh of k-points changes the quadrupole splitting by 0.01 mm/s.", "By Löwdin's projections, Sn1's valence shell holds 1.40 s and 3.05 p electrons, of which the p orbital along the axis of Vzz holds 0.99 electrons, and the two across it 1.03 each on average; Sn2's valence shell holds 1.39 s and 2.78 p electrons, of which the p orbital along the axis of Vzz holds 0.94 electrons, and the two across it 0.92 each on average. These counts move charge from anions to cations, so they compare only between sites with like neighbours, and to about 0.03 electron. In our tests an imbalance of under 0.2 electron followed the gradient poorly. In a few test crystals an s electron was worth about +3.6 mm/s of shift, and a p electron −0.4."]}, "run_times": {"this_property": ["r²SCAN single point with electric field gradients (10 atoms, 1,568 k-points): 35 s on 16 vCPUs (AMD EPYC).", "r²SCAN single point with electric field gradients (10 atoms, 726 k-points): 52 s on 4 vCPUs (AMD EPYC).", "r²SCAN single point (10 atoms, 384 k-points): 62 s on 4 vCPUs (Intel Xeon).", "Together these used 17 vCPU-minutes."]}}